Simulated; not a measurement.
{"formula": "Mg5Hf", "space_group": "P4/mmm", "property": "electric field gradients and quadrupole couplings", "method": {"name": "r²SCAN", "program": "dft", "known_error": "In our tests on 74 crystals, 83 quadrupole couplings of various elements lay typically 10% from the measured ones, and within 25% four times in five, though small ones can be far off."}, "notes": ["The gradients are for atoms at rest. Vzz is the tensor's principal value of largest size. A coupling is the size of eQVzz/h, for the isotope's tabulated quadrupole moment Q (Stone, IAEA, INDC(NDS)-0833, 2021). A site's number counts its element's sites in the structure's order.", "Spin–orbit coupling is left out, which can move the gradients at and beside Hf. In our tests it moved some heavy elements' by next to nothing, and Bi's in Bi₂Se₃ by over half."], "caution": "Some of these results are doubtful; see the notes after them.", "structure": {"cell": {"a": 3.178, "c": 13.09}, "sites": [["Mg", "1a", 0, 0, 0], ["Mg", "2g", 0, 0, 0.3345], ["Mg", "2h", 0.5, 0.5, 0.1664], ["Hf", "1d", 0.5, 0.5, 0.5]], "relaxed_in": "r²SCAN", "starting_structure": "a calculated one from the Alexandria database"}, "values": {"sites": {"Mg1": {"Vzz_1e21_V_per_m2": 0.15, "asymmetry": 0.0, "Vzz_axis": "along c", "isotope": "25Mg", "quadrupole_coupling_size_MHz": 0.702, "highest_NQR_line_MHz": 0.211}, "Mg2": {"Vzz_1e21_V_per_m2": -0.08, "asymmetry": 0.0, "Vzz_axis": "along c", "isotope": "25Mg", "quadrupole_coupling_size_MHz": 0.376, "highest_NQR_line_MHz": 0.113}, "Mg3": {"Vzz_1e21_V_per_m2": 0.18, "asymmetry": 0.0, "Vzz_axis": "along c", "isotope": "25Mg", "quadrupole_coupling_size_MHz": 0.878, "highest_NQR_line_MHz": 0.263}, "Hf": {"Vzz_1e21_V_per_m2": 14.9, "asymmetry": 0.0, "isotope": "177Hf", "quadrupole_coupling_size_MHz": 1213, "highest_NQR_line_MHz": 260}}}, "ground_state": {"method": "r²SCAN", "program": "dft", "energy_above_hull_meV_per_atom": 52, "magnetic_order": "none"}, "notes_on_the_results": {"notes": ["At Mg1, a coarser mesh of k-points changes the gradient by 10%.", "At Mg2, a coarser mesh of k-points changes the gradient by 10%.", "At Hf, a coarser mesh of k-points may change the gradient by up to a quarter, or by 0.04 × 10²¹ V/m² where it is small."]}, "run_times": {"this_property": ["r²SCAN single point with electric field gradients (6 atoms, 3,240 k-points): 12 s on 16 vCPUs (AMD EPYC).", "r²SCAN single point with electric field gradients (6 atoms, 1,452 k-points): 17 s on 4 vCPUs (AMD EPYC).", "Together these used 4.3 vCPU-minutes."]}}